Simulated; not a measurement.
{"property": "segregation of a dopant, solute or vacancy to a planar fault", "host": "Ag", "host_structure": "fcc", "fault": "intrinsic stacking fault on (1 1 1)", "guest": "Ca on a site of Ag", "series": ["Guests on sites of Ag at the intrinsic stacking fault on (1 1 1) in fcc Ag"], "definition": "A segregation energy is that of the cell with the guest at a site, less that with it at the reference, 13.1 Å from the fault's middle. A negative one means that the fault binds the guest.", "method": "r²SCAN in VASP 6.6.1, with plane waves and PAW, in a fixed periodic cell of 132 sites, in which the faults lie 26 Å apart and the guest 10.1 Å from its images. The learned potential PET-MAD, which knows no charge, relaxed 15 starts, with the guest or its neighbours pushed off each site. r²SCAN relaxed every atom, from each ideal site, with no shake to break a start's symmetry. It took the PAW files Ag and Ca_sv, and our own optimiser moved the atoms. Any Bader charges are critic2's, on VASP's grid, and any moments are within the PAW spheres. The plane waves had a cutoff of 350 eV, with Gaussian smearing of 0.2 eV, and energies are taken to zero width. It was relaxed on 4×4×1 k-points, and its energy is on 6×6×2. Each final structure was run with and without spin, on the coarser mesh, and the lower state kept. PBEsol and RPBE repeated the main sites as single points on r²SCAN's structures, at 350 and 350 eV. The structures were scaled by 0.987 for PBEsol and 1.026 for RPBE, which brings the pure host to that functional's own volume. There is no spin–orbit coupling, and no vibration or temperature. Neighbours are listed out to 3.54 Å, or to 1.22 times the nearest one's distance if that is more. The clean fault's and the perfect crystal's values are from smaller cells, with their own meshes and cutoffs.", "known_errors": "No segregation energy has been checked directly. The changes that they imply in an intrinsic fault's energy missed their check against four measured alloys of Cu and Ag, with 5 to 10% of solute: all fell, as measured, but the median error was 75% (8 mJ/m²), and the three of Cu fell too far. Wider or longer cells, or denser k-meshes, moved the energies of ten substitutional solutes in nonmagnetic elemental metals by 0.005 eV (5%) on average, and at most by 0.02. Larger cells weren't tried in compounds. A search with three times the starts and no symmetry changed one of 13 cases drawn at random, none of them an interstitial, by over 0.01 eV. That was Ni in TiN, by 0.06, which can leave its site in several directions. A metal's expansion is an estimate, corrected by the finer mesh's stress and a guessed stiffness, and can differ by 0.05 Å from its relaxed structure's. Any checks and tests that are quoted were made in another program, our DFT code, on like cells. On six nonmagnetic solutes in metals, the two programs' segregation energies differed on average by 0.005 eV (6%) in r²SCAN, and 0.006 (9%) in PBEsol and RPBE.", "segregation_energy_on_the_site_nearest_the_fault's_middle_eV": {"r2SCAN": -0.028, "PBEsol": -0.032, "RPBE": -0.022}, "agreement": "The methods agree on the sign. They span 0.01, or 37% of their mean size.", "sites": [{"height_ang": -1.19, "segregation_energy_eV": {"r2SCAN": -0.028, "PBEsol": -0.032, "RPBE": -0.022}, "r2SCAN": {"without_the_guest": {"stacking": "hexagonal", "neighbours_ang": "9 Ag at 2.905, 3 Ag at 2.912"}, "neighbours_ang": "6 Ag at 2.971, 6 Ag at 2.997", "move_off_the_site_ang": 0.0, "bader_charge_e": 1.4, "segregation_on_the_coarser_mesh_eV": -0.013}}, {"height_ang": -3.57, "segregation_energy_eV": {"r2SCAN": -0.011, "PBEsol": -0.011, "RPBE": -0.008}, "r2SCAN": {"without_the_guest": {"stacking": "cubic", "neighbours_ang": "12 Ag at 2.905"}, "neighbours_ang": "6 Ag at 2.969, 6 Ag at 2.993", "move_off_the_site_ang": 0.01, "bader_charge_e": 1.4, "segregation_on_the_coarser_mesh_eV": -0.008}}, {"height_ang": -5.94, "segregation_energy_eV": {"r2SCAN": 0.002}, "r2SCAN": {"without_the_guest": {"stacking": "cubic", "neighbours_ang": "12 Ag at 2.904"}, "neighbours_ang": "6 Ag at 2.969, 6 Ag at 2.992", "move_off_the_site_ang": 0.0, "bader_charge_e": 1.4, "segregation_on_the_coarser_mesh_eV": 0.004}}, {"height_ang": -10.68, "segregation_energy_eV": {"r2SCAN": 0.0}, "r2SCAN": {"without_the_guest": {"stacking": "cubic", "neighbours_ang": "12 Ag at 2.904"}, "neighbours_ang": "6 Ag at 2.969, 6 Ag at 2.992", "move_off_the_site_ang": 0.0, "bader_charge_e": 1.4, "segregation_on_the_coarser_mesh_eV": 0.001}}, {"height_ang": -13.05, "role": "the reference", "stands_at_eV": 0.0, "r2SCAN": {"without_the_guest": {"stacking": "cubic", "neighbours_ang": "12 Ag at 2.904"}, "neighbours_ang": "6 Ag at 2.969, 6 Ag at 2.992", "move_off_the_site_ang": 0.0, "bader_charge_e": 1.4}}], "change_in_the_fault's_energy_for_each_percent_of_those_sites_mJ_per_m2": {"about": "It's an estimate for dilute guests spread at random, with no segregation. One part sums the energies on the 6 atomic planes of Ag nearest the fault, and is uncertain by about 0.7, from the reference alone. The other is from the clean fault's energies in our DFT code under biaxial strains of ±2%, as each per cent changes the lattice by +0.209%, taken as alike along all axes.", "r2SCAN": -1.1, "its_parts": {"from_the_sites": -1.6, "from_the_lattice": 0.5}}, "relaxation_volume_at_the_reference_from_the_cell's_pressure_r2SCAN_ang3": 10.9, "clean_fault_r2SCAN": {"energy_mJ_per_m2": 19.3, "expansion_along_the_normal_ang": 0.02, "volume_for_each_site_ang3": 17.33}, "perfect_crystal_r2SCAN": {"space_group": "Fm-3m (225)", "unstrained_cell_to_which_the_indices_refer": {"a_ang": 4.106, "b_ang": 4.106, "c_ang": 4.106, "alpha": 90.0, "beta": 90.0, "gamma": 90.0}, "bulk_modulus_at_fixed_shape_and_sites_GPa": 103}, "structures_r2SCAN": {"about": "The atoms are those nearest the guest, in Å from it, with z along the fault's normal.", "cell_ang": [[8.711, -5.029, 0.0], [0.0, 10.058, 0.0], [0.0, 0.0, 26.105]], "at_a_height_of_-1.19_ang": ["Ca 0.000 0.000 0.000", "Ag 1.505 2.561 -0.004", "Ag 2.971 0.023 -0.004", "Ag -1.466 -2.584 -0.004", "Ag 1.466 -2.584 -0.004", "Ag -2.971 0.023 -0.004", "Ag -1.505 2.561 -0.004", "Ag 1.493 0.862 2.449", "Ag 0.000 -1.724 2.449", "Ag -1.493 0.862 2.449", "Ag 1.490 0.860 -2.456", "Ag 0.000 -1.720 -2.456", "Ag -1.490 0.860 -2.456", "Ag -2.875 -1.660 -2.372", "Ag 2.875 -1.660 -2.372", "Ag 0.000 3.319 -2.372", "Ag -2.876 -1.660 2.374", "Ag 2.876 -1.660 2.374", "Ag 0.000 3.320 2.374", "Ag 0.000 0.000 4.773", "Ag -4.337 -2.504 -0.002", "Ag 0.000 5.007 -0.002", "Ag 4.337 -2.504 -0.002", "Ag 1.450 -4.213 2.394", "Ag -2.923 3.362 2.394", "Ag 1.446 -4.214 -2.398", "Ag -2.927 3.359 -2.398", "Ag -1.453 -0.839 -4.786", "Ag 0.000 1.678 -4.786", "Ag 1.453 -0.839 -4.786"], "at_the_reference": ["Ca 0.000 0.000 0.000", "Ag 1.485 2.571 0.000", "Ag 2.969 0.000 0.000", "Ag -1.485 -2.571 0.000", "Ag 1.485 -2.571 0.000", "Ag -2.969 0.000 0.000", "Ag -1.485 2.571 0.000", "Ag 1.491 0.861 -2.447", "Ag -1.491 -0.861 2.447", "Ag 1.491 -0.861 2.447", "Ag 0.000 -1.722 -2.447", "Ag 0.000 1.722 2.447", "Ag -1.491 0.861 -2.447", "Ag 2.880 1.663 2.370", "Ag -2.880 -1.663 -2.370", "Ag 0.000 -3.326 2.370", "Ag 2.880 -1.663 -2.370", "Ag -2.880 1.663 2.370", "Ag 0.000 3.326 -2.370", "Ag 0.000 5.029 0.000", "Ag -4.355 2.515 0.000", "Ag 2.922 -3.359 2.389", "Ag 1.448 -4.210 -2.389", "Ag -1.448 4.210 2.389", "Ag -2.922 3.359 -2.389", "Ag 1.454 0.839 4.775", "Ag -1.454 -0.839 -4.775", "Ag 0.000 -1.678 4.775", "Ag 1.454 -0.839 -4.775", "Ag -1.454 0.839 4.775"]}, "run_times": ["r²SCAN relaxation of the perfect crystal, in VASP (1 atoms): 360 s on 16 vCPUs (AMD EPYC).", "r²SCAN relaxation of a fault, with single points of it and of the perfect crystal, in VASP (11 atoms): 1,872 s on 32 vCPUs (AMD EPYC).", "a search of a guest's sites and forms on the learned potential PET-MAD (132 atoms): 39 s on 16 vCPUs (Intel Xeon).", "r²SCAN runs of the wide cell without a guest, in VASP, 2 runs (132 atoms): 3,590 to 11,358 s each on 32 vCPUs (AMD EPYC, Intel Xeon).", "r²SCAN relaxation and single point of a guest at one site, in VASP, 5 runs (132 atoms): 5,897 to 9,445 s each on 32 vCPUs (AMD EPYC).", "PBEsol search for the perfect crystal's volume, in VASP (1 atoms): 79 s on 16 vCPUs (AMD EPYC).", "PBEsol single points on r²SCAN's structures, in VASP, 3 runs (132 atoms): 2,834 to 4,234 s each on 32 vCPUs (AMD EPYC).", "RPBE search for the perfect crystal's volume, in VASP (1 atoms): 108 s on 16 vCPUs (AMD EPYC).", "RPBE single points on r²SCAN's structures, in VASP, 3 runs (132 atoms): 3,932 to 4,033 s each on 32 vCPUs (AMD EPYC)."]}